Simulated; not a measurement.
{"formula": "Cd2P6O17", "space_group": "P2_1/c", "property": "point defect", "of": {"defect": "Cl on O's site", "site": ["O", "4e", 0.4503, 0.6396, 0.5841]}, "method": {"name": "HSE06 supercell at one k-point, with the atoms held where r²SCAN left them after a search in PBEsol, and corrected for its size", "program": "VASP 6.6.1, with our DFT code for the band gap and the permittivities, and pydefect 0.10.1 for the correction"}, "notes": ["Only the nearest neighbours are listed, so longer bonds may be left out.", "The remaining notes are on the crystal's structure and ground state.", "The gap in r²SCAN is typically 20 to 30% too narrow, by our tests."], "caution": "Some of these results are doubtful; see the notes after them.", "values": {"host_band_gap_eV": 6.45, "stable_charges": [1, -1], "transition_levels": [{"charges": "+1/-1", "above_valence_band_eV": 3.93, "below_conduction_band_eV": 2.52}]}, "structure": {"cell": {"a": 5.518, "b": 18.145, "c": 7.64, "beta": 111.66}, "sites": [["Cd", "4e", 0.4042, 0.0722, 0.6421], ["P", "4e", 0.0064, 0.0299, 0.1948], ["P", "4e", 0.2123, 0.6773, 0.0269], ["P", "4e", 0.2354, 0.6689, 0.4216], ["O", "2a", 0, 0, 0], ["O", "4e", 0.0115, 0.1178, 0.1578], ["O", "4e", 0.0136, 0.1275, 0.5345], ["O", "4e", 0.1019, 0.7402, 0.4605], ["O", "4e", 0.2392, 0.5117, 0.279], ["O", "4e", 0.2654, 0.0113, 0.3423], ["O", "4e", 0.3228, 0.6875, 0.2538], ["O", "4e", 0.442, 0.6651, 0.9751], ["O", "4e", 0.4503, 0.6396, 0.5841]], "relaxed_in": "r²SCAN", "starting_structure": "a measured one from the Crystallography Open Database"}, "ground_state": {"method": "r²SCAN", "program": "our DFT code", "energy_above_hull_meV_per_atom": 2, "magnetic_order": "none"}, "notes_on_the_results": {"notes": ["By its imaginary polar vibration the perfect crystal would distort at 0 K, and these numbers are for the undistorted form.", "Charges from +1 to −1 were calculated, in a supercell of 150 atoms whose images lie 10.9 Å apart. There, at one mean-value k-point, away from Γ, VASP relaxed 13 defect structures with PBEsol, and then, with r²SCAN, the best at each charge that the defect held. A relaxation stops, often at its first step in the second functional, once it is predicted to gain under 4 meV more in the first or 8 meV in the second, and that gain is counted. One that runs out of steps may have up to 50 meV left. The size correction (after Kumagai and Oba) uses a static permittivity taken as 4.6 to 8.6 by axis. In our DFT code's perturbation theory with r²SCAN a polar vibration is imaginary, at 31i cm⁻¹, so the crystal has no static permittivity of its own, and that vibration is taken as real and very soft. Of three sites it is on the one that is lowest at a charge of +1, by 0.43 and 0.63 eV in PBEsol. Its other charges were started only there, and on another site its levels may differ. Of the nine sites that O has, only three were calculated.", "VASP then ran HSE06 on three of the defect's structures and on the perfect cell, with the atoms held. Those are the states that were stable in r²SCAN or might become so, and the hybrid hasn't tested any other charge. The valence-band top is the perfect cell's highest level, moved by r²SCAN's step from its k-point to the true top, and the gap of 6.4 eV is HSE06's by our DFT code.", "As the Fermi level rises through the gap, the defect's charge goes from +1 to −1. (+1/−1) lies 3.93 eV above the valence-band top and 2.52 eV below the conduction-band bottom. It takes more than one electron at once (negative U), and there the charge 0 lies 0.46 eV higher.", "Counting from the valence-band top, the study from r²SCAN's energies, in the same gap, has (+1/−1) at 3.84 eV.", "At a charge of +1, it has 1 P at 1.95 Å, where O had 1 P at 1.46 Å, and lies 0.6 Å off the site. At a charge of −1, it has 1 Cd at 2.46 Å, where O had 1 P at 1.46 Å and 1 Cd at 2.30 Å (of which 1 P is now 3.72 Å away), and lies 1.1 Å off the site, and one P atom has moved 1.6 Å away from the defect's site.", "HSE06 often makes so wide a gap too narrow, by a few tenths of an eV or, in the widest, by over 2 eV, so levels may lie further from one edge or both than is given, and one just inside the true gap may be missed."], "on_the_method": {"known_error": "Twenty donors' levels were 0.13 eV from measured ones on average, but the eight deeper than 0.1 eV were 0.3 off and the worst 1.2."}}, "run_times": {"this_property": ["Our DFT code, r²SCAN single point (50 atoms, 16 k-points): 8 s on 16 vCPUs (AMD EPYC).", "Our DFT code, HSE06 single point with band energies (50 atoms, 10 k-points, bands at 3 k-points): 4.5 min on 32 vCPUs (Intel Xeon).", "Our DFT code, r²SCAN single point with band energies (50 atoms, 24 k-points, bands at 4 k-points): 15 s on 16 vCPUs (AMD EPYC).", "Our DFT code, r²SCAN DFPT Γ-point phonons, permittivity and Born charges with their ground state (50 atoms, 16 k-points, further k-points of its own for the field's response): 6.1 min on 16 vCPUs (Intel Xeon).", "pydefect, finite-size charge corrections, 14 runs: 2 to 3 s each on 4 vCPUs (AMD EPYC), summing to 35 s.", "Its runs, timed or not, include those on the perfect crystal, and the semilocal search for the defect's structures."]}}